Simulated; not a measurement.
{"case": "As in place of Ge at the interface of Al(001) on Ge(001)", "method": "The results below are calculated by density functional theory, and not measured. Each follows the name of its functional. The learned potential PET-MAD relaxed 175 starting structures. From its lowest and displacements of the best, r²SCAN in our DFT code (PAW, 500 eV, Gaussian smearing of 0.1 eV) relaxed 21 to 0.02 eV/Å on a shifted 3×3 k-mesh, and gave the listed sites' values on 5×5. The slab has a dipole correction. Its two ends are held, at the distance that PET-MAD's relaxation or else the clean cell gave, unless r²SCAN's stress across it was over 0.3 GPa and so reset that. HSE06, also in our DFT code, ran on the whole cell at r²SCAN's structures. Its value is its difference from r²SCAN on 3×3, added to r²SCAN's. Taking that on 2×2 instead moves the energies and shifts that are given by up to 0.01 eV. For 3 of HSE06's sites our DFT code warned that a state with a gap or unpaired electrons might lie lower, which wasn't pursued. Band edges are the bulk crystal's in the same functional, placed in the cell by the potential at its atoms. For the lower density, only each region's lowest site, and any undistorted rival of a distorted one, were relaxed again by r²SCAN in a wider cell, with spin where they had it and values on 3×3. The meshes leave a change of under about 0.03 eV between the densities unresolved. A site has spin only where a moment is given. Nothing has spin–orbit coupling.", "check_against_measurements": "This method failed its check against measurements: r²SCAN missed 14 segregation and partition energies at silicides and germanides by 0.46 eV (root mean square), against 0.28 eV for guessing zero, though nearly all of those rest on one study each and about half weren't at equilibrium. Its shifts at the lowest site missed 22 measured changes in the effective barrier, mostly at unknown densities of dopant, by 0.26 eV, against 0.29 eV for guessing no change, and had the right sign for only 11 of the 15 that were 0.1 eV or more. No measurement tested the segregation energy from the semiconductor's interior, which site is lowest, the barriers themselves, or any value in HSE06 or at the lower density.", "numerical_checks": "In 24 cases at contacts, r²SCAN single points in VASP came within 0.08 eV of our DFT code's for one segregation energy each and any shift, and a finer k-mesh moved those by up to 0.04 eV. A longer search found no lower site for that energy but for a form of Se in Si that only a dense sheet can take. A slab thinner by a fifth moved four dopants' energies at one contact by up to 0.07 eV from the semiconductor's interior and 0.13 eV from the metal's.", "limits": "This is one ordered interface at 0 K, with one dopant atom in each cell. It has no steps, dislocations, vacancies, clusters or second phases, which can dominate a real sample, and nothing tests whether so much of the dopant would dissolve.", "interface": "Calculated figures here are r²SCAN's, unless another method is named. Al (fcc, space group Fm-3m, with a = 3.99 Å before straining) is laid with its (001) face on Ge(001), and its [1 0 0] direction along the semiconductor's [1 1 0]. The semiconductor has r²SCAN's own lattice, and the contact is strained to fit it, by +0.5% both along that direction and across it. This orientation was picked because it fits a small cell, and needn't be the one in which a real film grows. The Ge ends in a plane of 4 Ge. The next plane has 8 Al, and the one over it 8 Al. The bonds from the semiconductor to the contact, up to 1.2 times the sum of the covalent radii, are 16 Ge–Al of 2.63 to 2.77 Å. The slab has 28 Å of the semiconductor under 16 Å of the contact. The contact's far face is held on the strained crystal's sites, and is bare. Hydrogen closes every bond of the semiconductor's far face. The learned potential PET-MAD searched over where the contact begins and how the two lie, with single atoms of Al added or removed, and r²SCAN relaxed 9 of its lowest structures. The lowest of those was taken. Short anneals with that potential then found no lower arrangement of the same atoms. The search may have missed a lower structure, and kept only abrupt ones, so any mixing or further reaction of the two crystals is left out. The structure wasn't compared with a measured one.", "definitions": "The segregation energy is that of the cell with As on the lowest site found at the interface, less that with it on the lowest found in one side's interior, both in place of Ge. It is negative where the dopant prefers the interface, which reaches from about 4.1 Å under the boundary to 3.9 Å over it. The boundary is the height at which Ge, below, meets Al. The energies in sites count from that lowest site at the interface. Every cell is neutral and has one dopant, so in an interior too the dopants form a sheet. Its carriers can pass to the other side, 1 to 2 nm away, so that reference isn't a bulk crystal's at a set Fermi level. The shift is the doped cell's barrier for electrons less the clean cell's, from the electrostatic potential at the deep atoms of each side, so that it includes any band bending in the first 1 to 2 nm. The barrier for holes changes by as much the other way. A barrier lies between the Fermi level and a band edge of bulk Ge, and is negative where the Fermi level is in that band. As was also tried in place of Al or as an interstitial, with DFT only where the potential put that near the lowest. Sites that replace different atoms are compared at the chemical potentials that the crystals Ge and Al set.", "warnings": ["Some of these results are doubtful; see the notes after them."], "dopant_density_in_1e14_per_cm2": 1.55, "segregation_energy_eV": {"from the interior of Ge": {"r2SCAN": -0.86, "HSE06": -0.91}}, "electron_barrier_shift_eV": {"r2SCAN": -0.02, "HSE06": -0.03}, "lowest_site_at_the_interface": {"relaxed_in": "r2SCAN", "place": "the first atomic layer of Ge", "sort": "in place of Ge", "height_over_the_boundary_A": -0.9, "neighbours": "2 Ge at 2.59 Å and 4 Al at 2.62 to 2.81 Å", "replaces_atom": 80}, "barriers_eV": {"r2SCAN": {"clean": {"for electrons": 0.16, "for holes": 0.19}, "doped": {"for electrons": 0.14, "for holes": 0.21}}, "HSE06": {"clean": {"for electrons": 0.41, "for holes": 0.34}, "doped": {"for electrons": 0.38, "for holes": 0.37}}}, "at_a_lower_density_in_r2SCAN": {"dopant_density_in_1e14_per_cm2": 0.78, "segregation_energy_eV": {"from the interior of Ge": null}, "electron_barrier_shift_eV": null, "neighbours_at_the_interface": "2 Ge at 2.57 Å and 4 Al at 2.62 to 2.85 Å"}, "over_all_sorts_of_site_in_r2SCAN": {"lowest_sort": {"at the interface": "in place of Ge", "inside Ge": "in place of Ge", "inside Al": "in place of Al"}, "segregation_energy_eV": {"from the interior of Ge": -0.86, "from the interior of Al": -0.81}, "electron_barrier_shift_eV": -0.02}, "sites": [{"relaxed_in": "r2SCAN", "place": "the interior of Ge", "sort": "in place of Ge", "height_over_the_boundary_A": -15.2, "neighbours": "4 Ge at 2.53 Å", "replaces_atom": 40, "counts_as_the_interface": false, "energy_eV": {"r2SCAN": 0.86, "HSE06": 0.91}, "raises_the_upper_ends_levels_against_the_lowers_by_eV": {"r2SCAN": 0.53}}, {"relaxed_in": "r2SCAN", "place": "the sixth atomic layer of Ge", "sort": "in place of Ge", "height_over_the_boundary_A": -8.2, "neighbours": "4 Ge at 2.50 to 2.52 Å", "replaces_atom": 45, "counts_as_the_interface": false, "energy_eV": {"r2SCAN": 0.68}, "raises_the_upper_ends_levels_against_the_lowers_by_eV": {"r2SCAN": 0.43}}, {"relaxed_in": "r2SCAN", "place": "the third atomic layer of Ge", "sort": "in place of Ge", "height_over_the_boundary_A": -3.9, "neighbours": "4 Ge at 2.50 to 2.53 Å", "replaces_atom": 78, "counts_as_the_interface": true, "energy_eV": {"r2SCAN": 0.38, "HSE06": 0.37}, "electron_barrier_shift_eV": {"r2SCAN": -0.2, "HSE06": -0.25}}, {"relaxed_in": "r2SCAN", "place": "the second atomic layer of Ge", "sort": "in place of Ge", "height_over_the_boundary_A": -2.5, "neighbours": "4 Ge at 2.48 to 2.64 Å", "replaces_atom": 79, "counts_as_the_interface": true, "energy_eV": {"r2SCAN": 0.19}, "electron_barrier_shift_eV": {"r2SCAN": -0.06}}, {"relaxed_in": "r2SCAN", "place": "the first atomic layer of Ge", "sort": "in place of Ge", "height_over_the_boundary_A": -0.9, "neighbours": "2 Ge at 2.59 Å and 4 Al at 2.62 to 2.81 Å", "replaces_atom": 80, "counts_as_the_interface": true, "energy_eV": {"r2SCAN": 0.0, "HSE06": 0.0}, "electron_barrier_shift_eV": {"r2SCAN": -0.02, "HSE06": -0.03}}, {"relaxed_in": "r2SCAN", "place": "the interior of Al", "sort": "in place of Al", "height_over_the_boundary_A": 6.9, "neighbours": "12 Al at 2.82 to 2.86 Å", "replaces_atom": 86, "counts_as_the_interface": false, "energy_eV": {"r2SCAN": 0.9}}, {"relaxed_in": "r2SCAN", "place": "the interior of Al", "sort": "in place of Al", "height_over_the_boundary_A": 9.0, "neighbours": "12 Al at 2.80 to 2.88 Å", "replaces_atom": 125, "counts_as_the_interface": false, "energy_eV": {"r2SCAN": 0.81}}], "change_in_an_electrons_potential_energy": {"about": "In r²SCAN, with the dopant on that lowest site: the median over the other atoms in slices of 4 Å, against the deep atoms of Ge.", "height_over_the_boundary_A": [-29, -26, -22, -18, -13, -10, -6, -2, 2, 6, 10, 14, 17], "eV": [0.0, 0.0, 0.0, 0.0, 0.0, 0.0, -0.01, -0.01, 0.01, 0.02, 0.02, 0.02, 0.01]}, "why_null": ["For the lower density's energy from Ge and the lower density's shift: the wider cell rearranged away from the dopant."], "structures": {"about": "Cartesian positions in Å, both relaxed in r²SCAN. The doped one has the lowest site at the interface, and began from PET-MAD's relaxed structure. Atoms count from 1.", "cell": [[8.0261, 0.0, 0.0], [0.0, 8.0261, 0.0], [0.0, 0.0, 60.7106]], "boundary_z": 37.21, "held_atoms": [1, 2, 8, 9, 15, 16, 22, 23, 29, 30, 31, 32, 33, 34, 35, 36, 128, 129, 133, 134, 138, 139, 143, 144, 148, 149, 153, 154, 158, 159, 163, 164], "clean": ["Ge 4.321 4.016 8.206", "Ge 3.968 6.022 9.535", "Ge 5.979 2.009 10.953", "Ge 6.029 4.016 12.371", "Ge 0.010 0.002 13.792", "Ge 0.005 2.009 15.214", "Ge 2.012 6.021 16.637", "Ge 4.321 0.003 8.206", "Ge 3.968 2.009 9.535", "Ge 5.979 6.022 10.953", "Ge 6.029 0.002 12.371", "Ge 0.010 4.015 13.792", "Ge 0.005 6.022 15.214", "Ge 2.012 2.008 16.637", "Ge 0.307 4.016 8.206", "Ge 7.981 6.022 9.535", "Ge 1.966 2.009 10.952", "Ge 2.016 4.015 12.371", "Ge 4.023 0.002 13.792", "Ge 4.018 2.009 15.214", "Ge 6.025 6.021 16.637", "Ge 0.308 0.003 8.206", "Ge 7.981 2.009 9.535", "Ge 1.966 6.022 10.952", "Ge 2.016 0.002 12.371", "Ge 4.023 4.015 13.792", "Ge 4.018 6.022 15.214", "Ge 6.025 2.008 16.637", "H 5.827 4.016 7.945", "H 3.671 4.016 6.823", "H 5.828 0.003 7.946", "H 3.671 0.003 6.823", "H 1.815 4.016 7.948", "H 7.686 4.016 6.822", "H 7.685 0.004 6.822", "H 1.815 0.003 7.946", "Ge 2.012 0.002 18.060", "Ge 4.019 4.015 19.483", "Ge 4.019 6.021 20.907", "Ge 6.026 2.008 22.330", "Ge 6.027 4.014 23.754", "Ge 0.007 0.001 25.177", "Ge 0.008 2.007 26.601", "Ge 2.014 6.020 28.024", "Ge 2.015 0.000 29.448", "Ge 4.022 4.013 30.872", "Ge 2.012 4.015 18.060", "Ge 4.019 0.001 19.483", "Ge 4.019 2.008 20.907", "Ge 6.026 6.021 22.330", "Ge 6.027 0.001 23.754", "Ge 0.007 4.014 25.177", "Ge 0.008 6.020 26.601", "Ge 2.014 2.007 28.024", "Ge 2.015 4.013 29.448", "Ge 4.021 0.000 30.872", "Ge 6.025 0.002 18.060", "Ge 0.006 4.014 19.483", "Ge 0.006 6.021 20.907", "Ge 2.013 2.008 22.330", "Ge 2.014 4.014 23.754", "Ge 4.020 0.001 25.177", "Ge 4.021 2.007 26.601", "Ge 6.027 6.020 28.024", "Ge 6.028 0.000 29.448", "Ge 0.008 4.013 30.872", "Ge 6.025 4.015 18.060", "Ge 0.006 0.001 19.483", "Ge 0.006 2.008 20.907", "Ge 2.013 6.021 22.330", "Ge 2.014 0.001 23.754", "Ge 4.020 4.014 25.177", "Ge 4.021 6.020 26.601", "Ge 6.027 2.007 28.024", "Ge 6.028 4.013 29.447", "Ge 0.009 0.000 30.872", "Ge 4.022 6.020 32.296", "Ge 6.029 2.006 33.722", "Ge 6.030 4.013 35.158", "Ge 0.011 -0.001 36.727", "Al 4.026 6.018 38.415", "Al 6.033 8.024 42.441", "Al 4.027 8.023 44.423", "Al 6.033 6.017 40.455", "Al 4.027 6.017 42.447", "Al 2.021 6.017 44.401", "Al 0.013 4.011 40.532", "Al 2.019 4.011 38.607", "Ge 4.022 2.006 32.296", "Ge 6.029 6.019 33.721", "Ge 6.030 0.000 35.158", "Ge 0.011 4.012 36.727", "Al 4.026 2.005 38.416", "Al 6.033 4.011 42.441", "Al 4.027 4.010 44.423", "Al 6.033 2.004 40.455", "Al 4.027 2.004 42.447", "Al 2.021 2.004 44.401", "Al 0.013 8.024 40.532", "Al 2.019 8.024 38.607", "Ge 0.009 6.019 32.296", "Ge 2.016 2.006 33.721", "Ge 2.017 4.013 35.158", "Ge 4.024 8.025 36.727", "Al 0.013 6.018 38.416", "Al 2.020 8.024 42.441", "Al 0.014 8.023 44.423", "Al 2.020 6.017 40.455", "Al 0.014 6.017 42.447", "Al 6.034 6.017 44.401", "Al 4.026 4.011 40.532", "Al 6.032 4.011 38.607", "Ge 0.009 2.007 32.296", "Ge 2.016 6.019 33.722", "Ge 2.017 0.000 35.158", "Ge 4.024 4.012 36.727", "Al 0.013 2.005 38.415", "Al 2.020 4.011 42.441", "Al 0.014 4.010 44.423", "Al 2.020 2.004 40.455", "Al 0.014 2.004 42.447", "Al 6.034 2.004 44.401", "Al 4.026 8.024 40.532", "Al 6.032 8.024 38.607", "Al 6.034 8.023 46.364", "Al 4.028 8.023 48.312", "Al 2.022 8.022 50.267", "Al 0.016 8.022 52.225", "Al 6.041 8.022 54.211", "Al 4.028 6.016 46.370", "Al 2.022 6.016 48.319", "Al 0.016 6.016 50.270", "Al 6.035 6.015 52.225", "Al 4.035 6.015 54.211", "Al 6.034 4.010 46.364", "Al 4.028 4.010 48.312", "Al 2.022 4.009 50.267", "Al 0.016 4.009 52.225", "Al 6.041 4.009 54.211", "Al 4.028 2.003 46.370", "Al 2.022 2.003 48.319", "Al 0.015 2.003 50.270", "Al 6.035 2.002 52.225", "Al 4.035 2.002 54.211", "Al 2.021 8.023 46.364", "Al 0.015 8.023 48.312", "Al 6.035 8.022 50.267", "Al 4.029 8.022 52.225", "Al 2.028 8.022 54.211", "Al 0.015 6.016 46.370", "Al 6.035 6.016 48.319", "Al 4.029 6.016 50.270", "Al 2.022 6.015 52.225", "Al 0.022 6.015 54.211", "Al 2.021 4.010 46.364", "Al 0.015 4.010 48.312", "Al 6.035 4.009 50.267", "Al 4.029 4.009 52.225", "Al 2.028 4.009 54.211", "Al 0.015 2.003 46.370", "Al 6.035 2.003 48.319", "Al 4.029 2.003 50.270", "Al 2.022 2.002 52.225", "Al 0.022 2.002 54.211"], "doped": ["Ge 4.321 4.016 8.224", "Ge 3.968 6.023 9.553", "Ge 5.979 2.009 10.968", "Ge 6.030 4.015 12.384", "Ge 0.010 0.002 13.804", "Ge 0.005 2.009 15.224", "Ge 2.012 6.021 16.645", "Ge 4.321 0.003 8.224", "Ge 3.968 2.009 9.553", "Ge 5.979 6.022 10.968", "Ge 6.030 0.002 12.385", "Ge 0.010 4.015 13.803", "Ge 0.005 6.022 15.224", "Ge 2.012 2.008 16.644", "Ge 0.307 4.016 8.224", "Ge 7.981 6.022 9.552", "Ge 1.966 2.009 10.968", "Ge 2.016 4.015 12.384", "Ge 4.023 0.002 13.803", "Ge 4.018 2.008 15.224", "Ge 6.025 6.021 16.645", "Ge 0.308 0.003 8.223", "Ge 7.981 2.009 9.552", "Ge 1.966 6.022 10.968", "Ge 2.016 0.002 12.384", "Ge 4.023 4.015 13.803", "Ge 4.018 6.022 15.224", "Ge 6.025 2.008 16.644", "H 5.828 4.016 7.963", "H 3.671 4.016 6.840", "H 5.828 0.003 7.963", "H 3.672 0.003 6.840", "H 1.815 4.016 7.965", "H 7.686 4.016 6.839", "H 7.685 0.004 6.839", "H 1.815 0.003 7.963", "Ge 2.013 0.002 18.066", "Ge 4.020 4.014 19.487", "Ge 4.020 6.021 20.908", "Ge 6.027 2.007 22.330", "Ge 6.028 4.014 23.751", "Ge 0.008 0.000 25.173", "Ge 0.008 2.007 26.594", "Ge 2.016 6.020 28.016", "Ge 2.017 0.000 29.438", "Ge 4.022 4.012 30.859", "Ge 2.013 4.015 18.066", "Ge 4.020 0.001 19.487", "Ge 4.020 2.008 20.908", "Ge 6.027 6.020 22.330", "Ge 6.028 0.001 23.751", "Ge 0.008 4.014 25.173", "Ge 0.009 6.020 26.595", "Ge 2.016 2.006 28.015", "Ge 2.016 4.013 29.436", "Ge 4.023 0.000 30.863", "Ge 6.026 0.002 18.066", "Ge 0.007 4.014 19.487", "Ge 0.007 6.021 20.908", "Ge 2.014 2.007 22.330", "Ge 2.014 4.014 23.751", "Ge 4.021 0.001 25.172", "Ge 4.022 2.007 26.594", "Ge 6.028 6.020 28.016", "Ge 6.028 0.000 29.438", "Ge 0.009 4.012 30.857", "Ge 6.026 4.015 18.066", "Ge 0.007 0.001 19.487", "Ge 0.007 2.008 20.908", "Ge 2.014 6.020 22.330", "Ge 2.014 0.001 23.751", "Ge 4.021 4.014 25.173", "Ge 4.022 6.020 26.594", "Ge 6.028 2.006 28.015", "Ge 6.029 4.013 29.436", "Ge 0.010 0.000 30.858", "Ge 4.023 6.018 32.284", "Ge 6.034 2.019 33.705", "Ge 6.034 4.013 35.157", "As 0.013 -0.003 36.705", "Al 4.026 6.007 38.417", "Al 6.037 8.023 42.448", "Al 4.027 8.023 44.430", "Al 6.034 6.011 40.455", "Al 4.027 6.015 42.448", "Al 2.021 6.016 44.405", "Al 0.013 4.010 40.530", "Al 2.019 4.011 38.606", "Ge 4.023 2.006 32.285", "Ge 6.034 6.008 33.705", "Ge 5.993 0.000 35.120", "Ge 0.012 4.011 36.736", "Al 4.026 2.014 38.418", "Al 6.032 4.010 42.449", "Al 4.027 4.010 44.427", "Al 6.034 2.010 40.455", "Al 4.027 2.005 42.448", "Al 2.021 2.003 44.405", "Al 0.013 8.024 40.518", "Al 2.049 8.023 38.638", "Ge 0.010 6.019 32.278", "Ge 2.013 2.018 33.706", "Ge 2.016 4.013 35.157", "Ge 4.027 8.024 36.747", "Al 0.013 6.030 38.406", "Al 2.016 8.023 42.448", "Al 0.014 8.023 44.426", "Al 2.018 6.011 40.455", "Al 0.014 6.017 42.448", "Al 6.034 6.016 44.405", "Al 4.026 4.010 40.531", "Al 6.033 4.010 38.606", "Ge 0.010 2.006 32.278", "Ge 2.013 6.008 33.705", "Ge 2.058 0.000 35.121", "Ge 4.025 4.010 36.724", "Al 0.013 1.992 38.405", "Al 2.021 4.010 42.449", "Al 0.014 4.010 44.431", "Al 2.018 2.010 40.455", "Al 0.014 2.003 42.448", "Al 6.034 2.003 44.405", "Al 4.026 8.023 40.547", "Al 6.003 8.023 38.638", "Al 6.035 8.023 46.369", "Al 4.029 8.022 48.316", "Al 2.022 8.022 50.270", "Al 0.016 8.022 52.225", "Al 6.041 8.022 54.211", "Al 4.028 6.020 46.372", "Al 2.023 6.017 48.324", "Al 0.016 6.017 50.271", "Al 6.036 6.015 52.225", "Al 4.035 6.015 54.211", "Al 6.037 4.010 46.368", "Al 4.028 4.009 48.315", "Al 2.025 4.009 50.271", "Al 0.016 4.009 52.225", "Al 6.041 4.009 54.211", "Al 4.028 1.999 46.372", "Al 2.023 2.002 48.324", "Al 0.016 2.001 50.271", "Al 6.036 2.002 52.225", "Al 4.035 2.002 54.211", "Al 2.021 8.023 46.369", "Al 0.015 8.022 48.317", "Al 6.035 8.022 50.270", "Al 4.029 8.022 52.225", "Al 2.028 8.022 54.211", "Al 0.015 6.015 46.374", "Al 6.034 6.017 48.324", "Al 4.029 6.015 50.271", "Al 2.022 6.015 52.225", "Al 0.022 6.015 54.211", "Al 2.020 4.010 46.368", "Al 0.015 4.009 48.321", "Al 6.033 4.009 50.271", "Al 4.029 4.009 52.225", "Al 2.028 4.009 54.211", "Al 0.015 2.004 46.374", "Al 6.034 2.002 48.324", "Al 4.029 2.003 50.271", "Al 2.022 2.002 52.225", "Al 0.022 2.002 54.211"]}, "notes_on_the_results": {"warnings": ["On some of the other sites r²SCAN's Fermi level reaches a band edge, which limits their shifts.", "In r²SCAN a site about halfway to the interior of Ge differs from the like site there by −0.18 eV, so that reference depends on its depth or its neighbours."]}, "run_times": ["r²SCAN relaxation in our DFT code, 24 runs (164 to 165 atoms): 214 to 575 s each on 16 vCPUs (AMD EPYC, Intel Xeon).", "search of the dopant's sites with the learned potential PET-MAD (164 atoms): 628 s on 16 vCPUs (AMD EPYC).", "r²SCAN single point in our DFT code, 22 runs (1 to 164 atoms): 5 to 463 s each on 16 vCPUs (AMD EPYC).", "HSE06 single point in our DFT code, 4 runs (164 atoms): 258 to 300 s each on 60 vCPUs (AMD EPYC, Intel Xeon).", "HSE06 single point in our DFT code, 4 runs (164 atoms): 147 to 176 s each on 32 vCPUs (AMD EPYC).", "r²SCAN relaxation in our DFT code, 6 runs (328 atoms): 268 to 556 s each on 32 vCPUs (AMD EPYC).", "r²SCAN single point in our DFT code, 3 runs (328 atoms): 477 to 636 s each on 32 vCPUs (AMD EPYC).", "r²SCAN band edges of a bulk crystal in our DFT code, 2 runs (2 atoms): 6 to 7 s each on 16 vCPUs (AMD EPYC).", "HSE06 band edges of a bulk crystal in our DFT code (2 atoms): 9 s on 16 vCPUs (AMD EPYC)."]}